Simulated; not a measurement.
{"formula": "BaAg(CO3)2", "space_group": "C2/c", "property": "dielectric response", "method": {"name": "r²SCAN finite displacements for the vibrations and the Born charges, by forces and Berry phases, and HSE06 perturbation theory for the electronic permittivity, at 0 K, in its magnetic order", "program": "dft", "known_error": "In our tests of this method on magnetic insulators in which HSE06 gave a value, most of them with a U, the electronic permittivity was typically 5% from the measured one (12 crystals, whose mean errors reached 10%), and the static one typically 7% (15, many measured at room temperature, whose mean errors reached 21%), but no tested crystal had a moment on a 4d or 5d metal."}, "notes": ["Perturbation theory here doesn't take r²SCAN with spin, so the electronic permittivity is HSE06's, on the same structure.", "The indices and the reflectance, at normal incidence, hold well below the gap and above the vibrations, and the polarisability is by Clausius and Mossotti's relation. A single permittivity is a mean over directions, and the single index and the reflectance follow from the mean electronic permittivity. The principal indices are listed lowest first, and the birefringence is their spread.", "Tensors have x along a and y in the plane of a and b, and a Born tensor is that of the atom at its site's listed position, with a row for each direction of the field. An element's sites are numbered in the structure's order.", "The listed frequencies are harmonic, at Γ and transverse, with each degenerate set given once. Stability away from Γ wasn't calculated.", "The remaining notes are on the crystal's structure and ground state.", "r²SCAN can choose the wrong magnetic order, or give one to a crystal that really has none."], "caution": "Some of these results are doubtful; see the notes after them.", "values": {"static_permittivity": 12.4, "electronic_permittivity": 4.64, "ionic_permittivity": 7.77, "refractive_index": 2.15, "principal_refractive_indices": [1.648, 2.237, 2.487], "birefringence": 0.84, "reflectance_below_the_gap": 0.134, "electronic_polarisability_Å3_per_formula_unit": 16.9, "static_permittivity_tensor": [[15.2, 0, 0.8], [0, 9.3, 0], [0.8, 0, 12.7]], "electronic_permittivity_tensor": [[6.18, 0, 0.1], [0, 5.0, 0], [0.1, 0, 2.72]], "born_charges_e": [{"site": "Ag", "mean": 2.48, "tensor": [[3.36, 0, -0.25], [0, 2.63, 0], [0.24, 0, 1.46]]}, {"site": "Ba", "mean": 2.85, "tensor": [[3.23, 0, -0.46], [0, 2.75, 0], [-0.25, 0, 2.57]]}, {"site": "C", "mean": 2.24, "tensor": [[3.25, 1.52, 1.07], [1.04, 1.9, 1.53], [-0.66, 1.25, 1.57]]}, {"site": "O1", "mean": -1.36, "tensor": [[-1.24, 0.1, 0.1], [-0.5, -1.41, 0.35], [0.79, 0.31, -1.43]]}, {"site": "O2", "mean": -2.43, "tensor": [[-4.29, -1.55, -0.46], [-1.83, -2.01, 0.22], [-0.09, -0.2, -1.0]]}, {"site": "O3", "mean": -1.12, "tensor": [[-1.02, -0.29, -0.36], [-0.07, -1.17, -0.65], [-0.04, -0.48, -1.16]]}], "infrared_active_frequencies_cm-1": [52, 68, 110, 115, 130, 145, 173, 198, 208, 215, 228, 235, 276, 299, 306, 660, 661, 668, 680, 830, 830, 1051, 1052, 1274, 1282, 1491, 1525], "permittivity_that_each_adds": [1.2, 0.93, 0.01, 1.42, 0.15, 0.93, 0.55, 0.09, 0.07, 1.01, 0.06, 0.03, 0.38, 0.22, 0.05, 0.0, 0.01, 0.0, 0.01, 0.03, 0.0, 0.01, 0.04, 0.3, 0.16, 0.09, 0.01], "other_optical_frequencies_cm-1": [55, 65, 83, 84, 104, 108, 112, 119, 155, 169, 173, 191, 215, 223, 228, 255, 303, 303, 659, 662, 665, 682, 843, 845, 1053, 1053, 1263, 1274, 1496, 1528], "highest_polar_longitudinal_frequency_cm-1": 1549}, "structure": {"cell": {"a": 8.801, "b": 9.306, "c": 6.507, "beta": 104}, "sites": [["Ag", "4e", 0, 0.1065, 0.25], ["Ba", "4e", 0, 0.6662, 0.25], ["C", "8f", 0.2224, 0.3682, 0.3239], ["O", "8f", 0.1383, 0.5775, -0.0655], ["O", "8f", 0.1383, 0.0863, 0.6731], ["O", "8f", 0.1776, 0.2566, 0.201]], "relaxed_in": "r²SCAN", "starting_structure": "a calculated one from the Alexandria database"}, "ground_state": {"method": "r²SCAN", "program": "dft", "energy_above_hull_meV_per_atom": 34, "magnetic_order": "antiferromagnetic"}, "notes_on_the_results": {"notes": ["Of the 7.77 that the ions add to the mean permittivity, 1.42 comes from the vibration at 115 cm⁻¹ (kinetic energy 38% O, 29% Ag and 27% Ba), 1.20 from that at 52 cm⁻¹ (52% Ag, 33% O and 13% Ba) and 1.01 from that at 215 cm⁻¹ (69% O, 12% C and 11% Ba). The polar vibrations' mean frequency, weighted by what each adds and taken over inverse squares, is 95 cm⁻¹.", "The lowest optical vibration's kinetic energy is 52% Ag, 33% O and 13% Ba, and the highest one's 69% C and 31% O.", "Where the gap without exact exchange is narrow or closed, as it is here, HSE06's electronic permittivity can be far off.", "The structure's symmetry forbids piezoelectricity.", "A comparison in PBEsol, with a U of 5 eV on Ag, on the crystal relaxed again, gave no result. In PBEsol+U the crystal has no gap, so it screens a steady field completely. That relaxation, and any run in PBEsol with phonons or Berry phases, count in this record's times, but not in its values.", "The remaining notes are on the crystal's structure and ground state.", "The crystal's relaxation moved far from the starting structure.", "Without a U, the gap in r²SCAN of a compound with moments on an open d shell can be several times too narrow."]}, "run_times": {"this_property": ["r²SCAN finite-difference Γ-point phonons with their ground state (40 atoms, 72 k-points, spin-polarised): 19 min on 16 vCPUs (AMD EPYC).", "r²SCAN single point with Berry-phase polarisation, 31 runs (40 atoms, 120 k-points, spin-polarised): 39 s to 3.0 min each on 16 vCPUs, summing to 51 min.", "HSE06 single point (40 atoms, 20 k-points, spin-polarised): 88 s on 16 vCPUs (AMD EPYC).", "HSE06 DFPT permittivity and Born charges with their ground state (40 atoms, 20 k-points, further k-points of its own for the field's response, spin-polarised): 13 min on 32 vCPUs (AMD EPYC).", "PBEsol+U single point, 2 runs (40 atoms, 20 k-points, spin-polarised): 29 to 35 s each on 4 vCPUs (AMD EPYC).", "PBEsol+U single point, 2 runs: 17 s (20 atoms, 392 k-points) and 41 s (40 atoms, 192 k-points) on 16 vCPUs (AMD EPYC).", "PBEsol+U search for the lowest filling of the orbitals (40 atoms, 6 k-points, spin-polarised, light settings): 25 s on 4 vCPUs (AMD EPYC).", "PBEsol+U relaxation, 3 runs (40 atoms): from 28 s (80 k-points, 2 steps) to 72 s (40 k-points, spin-polarised, 14 steps) on 16 vCPUs (AMD EPYC), summing to 2.6 min.", "PBEsol+U single point with band energies, 3 runs (20 atoms, 392 k-points): from 15 s (bands at 26 k-points) to 23 s (bands at 266 k-points) on 16 vCPUs (AMD EPYC), summing to 54 s.", "Together these used 27 vCPU-hours."]}}